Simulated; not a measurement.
{"formula": "AlTiN2", "space_group": "P4/mmm", "property": "Bader charges", "method": {"name": "r²SCAN, with Bader's analysis of the density", "program": "our DFT code", "known_error": "In our tests on over 100 crystals, our DFT code's and VASP's mean charges of an element differed by 0.01 e in the median, and by about 0.3 e at most, in perchlorates, where our DFT code's match a calculation with all the electrons."}, "notes": ["Sites are numbered by element in the order of the structure's list, and are given only where an element's atoms differ by 0.05 e or more.", "A Bader charge is not an oxidation state: in a salt it's usually smaller, and in an alloy it also counts how the atoms share the space.", "Our own script averages the atoms' charges, and gives any maximum of the density on a bond between two like atoms of a non-metal or metalloid to those atoms.", "Electrons between the atoms, as in an electride, count as an atom's unless the density has a maximum there."], "caution": "The crystal's structure or ground state is in some doubt; see the notes after the results.", "structure": {"cell": {"a": 2.927, "c": 4.204}, "sites": [["Al", "1a", 0, 0, 0], ["Ti", "1d", 0.5, 0.5, 0.5], ["N", "1b", 0, 0, 0.5], ["N", "1c", 0.5, 0.5, 0]], "relaxed_in": "r²SCAN", "starting_structure": "an ordered model of a disordered alloy, made by putting other elements into a structure from the Materials Project or the Crystallography Open Database and relaxing it with the learned potential PET-OMat"}, "values": {"mean_charges_e": {"Al": 2.52, "Ti": 1.87, "N": -2.19}, "charges_of_unlike_sites_e": {"N1": -2.07, "N2": -2.32}, "mean_basin_volumes_Å3": {"Al": 3.5, "Ti": 7.3, "N": 12.6}}, "ground_state": {"method": "r²SCAN", "program": "our DFT code", "energy_above_hull_meV_per_atom": 267, "magnetic_order": "none"}, "notes_on_the_results": {"notes": ["The remaining notes are on the crystal's structure and ground state.", "Another structure of this formula, one from the Materials Project in space group R-3m, lies 50 meV per atom below the crystal."]}, "run_times": {"this_property": ["Our DFT code, r²SCAN single point with Bader charges (4 atoms, 5,632 k-points): 9 s on 4 vCPUs (AMD EPYC)."]}}